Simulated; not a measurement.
{"formula": "BaCaSiS4", "space_group": "P2_1/m", "property": "electric field gradients and quadrupole couplings", "method": {"name": "r²SCAN+rVV10", "program": "dft", "known_error": "In our tests on 74 crystals, 83 quadrupole couplings of various elements lay typically 10% from the measured ones, and within 25% four times in five, though small ones can be far off."}, "notes": ["The gradients are for atoms at rest. Vzz is the tensor's principal value of largest size. A coupling is the size of eQVzz/h, for the isotope's tabulated quadrupole moment Q (Stone, IAEA, INDC(NDS)-0833, 2021). A site's number counts its element's sites in the structure's order.", "The remaining notes are on the crystal's structure and ground state.", "The gap in r²SCAN+rVV10 is typically 20 to 30% too narrow, by our tests."], "caution": "Some of these results are doubtful; see the notes after them.", "structure": {"cell": {"a": 6.485, "b": 6.642, "c": 8.358, "beta": 108.11}, "sites": [["Ba", "2e", 0.2291, 0.25, 0.43], ["Ca", "2e", 0.2722, 0.25, 0.9484], ["Si", "2e", 0.7169, 0.25, 0.8149], ["S", "2e", 0.9057, 0.25, 0.6468], ["S", "2e", 0.909, 0.25, 0.0683], ["S", "4f", 0.4973, 0.5001, 0.2345]], "relaxed_in": "r²SCAN+rVV10", "starting_structure": "a calculated one from the Alexandria database"}, "values": {"sites": {"Ba": {"Vzz_1e21_V_per_m2": -5.13, "asymmetry": 0.97, "isotope": "137Ba", "quadrupole_coupling_size_MHz": 29.3, "highest_NQR_line_MHz": 16.8}, "Ca": {"Vzz_1e21_V_per_m2": 1.83, "asymmetry": 0.7, "isotope": "43Ca", "quadrupole_coupling_size_MHz": 1.81, "highest_NQR_line_MHz": 0.368}, "Si": {"Vzz_1e21_V_per_m2": -0.59, "asymmetry": 0.77}, "S1": {"Vzz_1e21_V_per_m2": 9.52, "asymmetry": 0.07, "Vzz_axis": "towards a neighbouring Si", "isotope": "33S", "quadrupole_coupling_size_MHz": 16.0, "highest_NQR_line_MHz": 7.99}, "S2": {"Vzz_1e21_V_per_m2": 9.97, "asymmetry": 0.07, "Vzz_axis": "towards a neighbouring Si", "isotope": "33S", "quadrupole_coupling_size_MHz": 16.7, "highest_NQR_line_MHz": 8.37}, "S3": {"Vzz_1e21_V_per_m2": 8.7, "asymmetry": 0.11, "Vzz_axis": "towards a neighbouring Si", "isotope": "33S", "quadrupole_coupling_size_MHz": 14.6, "highest_NQR_line_MHz": 7.31}}}, "ground_state": {"method": "r²SCAN+rVV10", "program": "dft", "energy_above_hull_meV_per_atom": 0, "magnetic_order": "none"}, "notes_on_the_results": {"notes": ["By Löwdin's projections, S1's p orbital along the axis of Vzz holds 1.39 electrons, and the two across it 1.70 each on average; S2's p orbital along the axis of Vzz holds 1.37 electrons, and the two across it 1.72 each on average; S3's p orbital along the axis of Vzz holds 1.39 electrons, and the two across it 1.68 each on average. These counts move charge from anions to cations, so they compare only between sites with like neighbours, and to about 0.03 electron. In our tests such counts followed large changes of a gradient, but not always those of about 10%.", "Where the asymmetry is near 1, Vzz's sign and axis say little."]}, "run_times": {"this_property": ["r²SCAN+rVV10 single point with electric field gradients (14 atoms, 120 k-points): 9 s on 16 vCPUs (AMD EPYC).", "r²SCAN+rVV10 single point (14 atoms, 120 k-points): 9 s on 16 vCPUs (AMD EPYC).", "Together these used 4.8 vCPU-minutes."]}}